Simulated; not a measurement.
{"formula": "MgMn8Si10O30", "space_group": "P1", "property": "relaxed structure and formation energy", "method": {"name": "r²SCAN+U (U = 1.7 eV on Mn)", "program": "dft", "known_error": "On oxides and halides with a U in our tests, it missed measured formation enthalpies by 0.03 eV per atom and volumes by 1% on average. Its competing phases and elements may have used any of our builds. Put on one zero, their energies agreed within 0.13 meV per atom in nine of ten, but about one magnetic run in fifty ended in another state."}, "notes": ["The hull is built from a list of measured and predicted phases of these elements, in the same method. Most of those were relaxed by a learned potential and then loosely by DFT, which in a few left the potential's cell as it was.", "The energies of the metals with a U, and of O₂, F₂ and Cl₂, each have a shift that is fitted to measured formation enthalpies.", "A label such as Mn1 counts that element's sites, in the structure's order.", "The formation energy is relative to hcp Mg, Mn's fitted energy, diamond Si and O₂'s fitted energy.", "In our tests on oxides of divalent Mn or Ni, the gap in r²SCAN with a U was mostly too narrow, by up to 1.8 eV.", "r²SCAN+U can choose the wrong magnetic order, or give one to a crystal that really has none."], "caution": "Some of these results are doubtful; see the notes after them.", "structure": {"cell": {"a": 6.704, "b": 7.435, "c": 11.928, "alpha": 106.17, "beta": 94.16, "gamma": 94.77}, "sites": [["Mg", "1a", -0.0051, 0.0118, 0.0055], ["Mn", "1a", 0.1184, 0.2435, 0.2777], ["Mn", "1a", 0.1393, 0.4562, 0.5699], ["Mn", "1a", 0.1847, 0.6613, 0.854], ["Mn", "1a", 0.3084, 0.8526, 0.1567], ["Mn", "1a", 0.3697, 0.0746, 0.47], ["Mn", "1a", 0.4482, 0.2988, 0.7527], ["Mn", "1a", 0.5158, 0.4838, 0.0359], ["Mn", "1a", 0.5921, 0.7044, 0.336], ["Si", "1a", 0.0376, 0.4154, 0.0369], ["Si", "1a", 0.1159, 0.7011, 0.3843], ["Si", "1a", 0.1623, 0.9056, 0.6498], ["Si", "1a", 0.4743, 0.0521, 0.9582], ["Si", "1a", 0.5825, 0.2372, 0.2189], ["Si", "1a", 0.6262, 0.5047, 0.5585], ["Si", "1a", 0.6843, 0.712, 0.8232], ["Si", "1a", 0.8255, 0.1625, 0.4247], ["Si", "1a", 0.8519, 0.7488, 0.1722], ["Si", "1a", 0.9451, 0.2326, 0.7714], ["O", "1a", 0.0641, 0.1478, 0.4338], ["O", "1a", 0.0749, 0.2791, 0.1165], ["O", "1a", 0.0801, 0.8356, 0.5112], ["O", "1a", 0.1407, 0.4991, 0.3993], ["O", "1a", 0.1383, 0.3671, 0.747], ["O", "1a", 0.2035, 0.7247, 0.6931], ["O", "1a", 0.2232, 0.5679, 0.0344], ["O", "1a", 0.278, 0.9329, 0.9841], ["O", "1a", 0.3011, 0.7943, 0.3314], ["O", "1a", 0.3578, 0.0549, 0.6518], ["O", "1a", 0.3933, 0.1321, 0.2601], ["O", "1a", 0.4303, 0.3682, 0.5688], ["O", "1a", 0.4258, 0.2308, 0.9149], ["O", "1a", 0.5143, 0.5612, 0.854], ["O", "1a", 0.548, 0.4505, 0.2197], ["O", "1a", 0.5918, 0.6177, 0.464], ["O", "1a", 0.6237, 0.127, 0.0826], ["O", "1a", 0.6142, 0.7749, 0.183], ["O", "1a", 0.5974, 0.917, 0.8641], ["O", "1a", 0.6642, 0.9932, 0.4298], ["O", "1a", 0.7031, 0.6531, 0.6842], ["O", "1a", 0.7284, 0.2815, 0.7346], ["O", "1a", 0.7826, 0.2168, 0.299], ["O", "1a", 0.8071, 0.3652, 0.5244], ["O", "1a", 0.8471, 0.5433, 0.0714], ["O", "1a", 0.9016, 0.7495, 0.8965], ["O", "1a", 0.9153, 0.706, 0.2969], ["O", "1a", 0.9621, 0.2542, 0.9137], ["O", "1a", 0.9969, 0.9125, 0.1496], ["O", "1a", 0.9878, 0.0156, 0.7179]], "relaxed_in": "r²SCAN+U (U = 1.7 eV on Mn)", "before_relaxation": {"source": "a calculated one from the Materials Project", "space_group": "P1", "cell": {"a": 6.801, "b": 7.519, "c": 12.116, "alpha": 106.48, "beta": 94.21, "gamma": 94.79}, "sites": [["Mg", "1a", 0, 0, 0], ["Mn", "1a", 0.103, 0.2402, 0.2734], ["Mn", "1a", 0.1404, 0.4562, 0.5649], ["Mn", "1a", 0.1962, 0.6558, 0.8495], ["Mn", "1a", 0.3082, 0.8513, 0.1577], ["Mn", "1a", 0.3648, 0.0785, 0.4669], ["Mn", "1a", 0.455, 0.2944, 0.7512], ["Mn", "1a", 0.5155, 0.4777, 0.0388], ["Mn", "1a", 0.5924, 0.7103, 0.3393], ["Si", "1a", 0.038, 0.413, 0.0365], ["Si", "1a", 0.1146, 0.7032, 0.3835], ["Si", "1a", 0.167, 0.9048, 0.648], ["Si", "1a", 0.4791, 0.0505, 0.9608], ["Si", "1a", 0.571, 0.2425, 0.2244], ["Si", "1a", 0.6244, 0.5106, 0.5605], ["Si", "1a", 0.6924, 0.7064, 0.8261], ["Si", "1a", 0.8202, 0.1687, 0.4262], ["Si", "1a", 0.8511, 0.7481, 0.1723], ["Si", "1a", 0.9517, 0.2328, 0.7695], ["O", "1a", 0.0577, 0.1533, 0.4336], ["O", "1a", 0.0705, 0.2679, 0.1102], ["O", "1a", 0.0792, 0.836, 0.5107], ["O", "1a", 0.1363, 0.4992, 0.3946], ["O", "1a", 0.1446, 0.3653, 0.7442], ["O", "1a", 0.2086, 0.7236, 0.6898], ["O", "1a", 0.2261, 0.5654, 0.0393], ["O", "1a", 0.2828, 0.926, 0.981], ["O", "1a", 0.2988, 0.798, 0.3317], ["O", "1a", 0.3616, 0.0517, 0.6471], ["O", "1a", 0.3835, 0.135, 0.2642], ["O", "1a", 0.4308, 0.3702, 0.568], ["O", "1a", 0.4344, 0.2239, 0.9119], ["O", "1a", 0.519, 0.5587, 0.8555], ["O", "1a", 0.5407, 0.4566, 0.2261], ["O", "1a", 0.5888, 0.6279, 0.4697], ["O", "1a", 0.6106, 0.1373, 0.089], ["O", "1a", 0.6143, 0.7743, 0.1816], ["O", "1a", 0.6218, 0.9173, 0.8792], ["O", "1a", 0.6607, 0.9987, 0.431], ["O", "1a", 0.6983, 0.6572, 0.687], ["O", "1a", 0.736, 0.2785, 0.7297], ["O", "1a", 0.7734, 0.2203, 0.3009], ["O", "1a", 0.8062, 0.3732, 0.5252], ["O", "1a", 0.8478, 0.54, 0.074], ["O", "1a", 0.913, 0.7342, 0.8929], ["O", "1a", 0.9137, 0.7118, 0.2982], ["O", "1a", 0.9656, 0.2596, 0.9108], ["O", "1a", 0.9948, 0.9098, 0.147], ["O", "1a", 0.9973, 0.0156, 0.7194]]}}, "values": {"formation_energy_eV_per_atom": -2.722, "energy_above_hull_meV_per_atom": 46, "band_gap_eV": 0.4, "gap_is_direct": false, "least_direct_gap_eV": 0.48, "density_g_per_cm3": 3.59, "volume_Å3_per_atom": 11.56, "magnetic_order": "ferrimagnetic", "kind_of_order_is_decided_in_this_method": false, "net_moment_μB_per_formula_unit": 10.0, "dimensions_of_bonding": 3, "is_polar": true, "nearest_neighbours_Å": {"Si–O": 1.58, "Mn–O": 1.82, "Mg–O": 2.04}, "neighbours": {"Mg": "6 O (4 at 2.04 to 2.06, 1 at 2.37 and 1 at 2.83 Å) [1 more O at 2.97 Å]", "Mn1 and Mn4": "6 O at 2.02 to 2.54 Å [MnO₆ octahedron, uneven bonds, angles 70 to 113°]", "Mn2, Mn3 and Mn7": "6 O at 2.04 to 2.44 Å", "Mn5": "7 O (5 at 2.16 to 2.26 and 2 at 2.67 to 2.69 Å)", "Mn6": "6 O at 1.90 to 2.39 Å [MnO₆ octahedron, uneven bonds, angles 81 to 101°]", "Mn8": "6 O at 1.82 to 2.25 Å [MnO₆ octahedron, uneven bonds, angles 72 to 103°]", "Si1, Si2, Si3, Si4, Si5, Si6, Si7, Si8, Si9 and Si10": "4 O at 1.58 to 1.67 Å [SiO₄ tetrahedron, angles 98 to 122°]", "O1, O5, O7, O9, O12 and O18": "1 Si at 1.61 to 1.66 Å and 3 Mn at 2.05 to 2.44 Å", "O2 and O26": "1 Si at 1.59 to 1.61 Å, 1 Mn at 2.02 to 2.11 Å and 1 Mg at 2.04 to 2.06 Å", "O3": "2 Si at 1.61 and 1.63 Å (145° apart) and 1 Mn at 2.69 Å", "O4, O6, O13 and O20": "1 Si at 1.58 to 1.61 Å and 2 Mn at 2.03 to 2.16 Å", "O8": "1 Si at 1.62 Å, 1 Mg at 2.05 Å and 2 Mn at 2.19 and 2.30 Å", "O10 and O15": "1 Si at 1.62 to 1.64 Å and 2 Mn (1 at 1.90 to 1.99 and 1 at 2.22 to 2.27 Å)", "O11": "1 Si at 1.61 Å and 3 Mn (1 at 2.08, 1 at 2.11 and 1 at 2.67 Å)", "O14": "1 Si at 1.66 Å and 3 Mn (1 at 1.98 and 2 at 2.39 Å)", "O16 and O22": "1 Si at 1.59 to 1.60 Å and 1 Mn at 1.82 to 1.92 Å (Si–O–Mn 153 to 166°)", "O17": "2 Si at 1.66 Å (133° apart) and 1 Mg at 2.83 Å", "O19, O21 and O30": "2 Si at 1.61 to 1.64 Å (137 to 146° apart)", "O23, O24, O25 and O27": "2 Si at 1.63 to 1.67 Å (128 to 141° apart) and 1 Mn at 2.21 to 2.28 Å", "O28": "2 Si at 1.63 and 1.65 Å (138° apart) and 1 Mg at 2.37 Å", "O29": "1 Si at 1.59 Å, 1 Mg at 2.05 Å and 2 Mn at 2.17 and 2.54 Å"}, "shortest_distances_of_other_pairs_Å": {"Mn–Si": 2.78, "Mg–Si": 2.91, "Si–Si": 2.98, "Mg–Mn": 3.15, "Mn–Mn": 3.2}, "lowest_mixture_of_other_formulas": [{"formula": "MnSiO3", "space_group": "P-1", "share_of_atoms": 0.476, "formation_energy_eV_per_atom": -2.711, "structure_is_from": "the Materials Project"}, {"formula": "MgMnSi2O6", "space_group": "Pbca", "share_of_atoms": 0.204, "formation_energy_eV_per_atom": -2.944, "structure_is_from": "the Materials Project"}, {"formula": "SiO2", "space_group": "P3_221", "share_of_atoms": 0.184, "formation_energy_eV_per_atom": -3.12, "structure_is_from": "the Materials Project"}, {"formula": "Mn7SiO12", "space_group": "I4_1/acd", "share_of_atoms": 0.136, "formation_energy_eV_per_atom": -2.225}], "energy_above_that_mixture_meV_per_atom": 46}, "notes_on_the_results": {"notes": ["DFT reaches this structure both by itself and after a learned potential has taken the relaxation's first steps. No distortion of lower symmetry was looked for, except any that an order of spins or orbitals brings, so the crystal may be unstable against one.", "Through its 6 O, Mg shares edges with 3 Mn and 1 Si, and corners with 6 Si. Through its 6 to 7 O, each Mn shares edges with 0 to 1 Mg, 3 to 5 Mn and 0 to 2 Si, and corners with 4 to 6 Si. Through its 4 O, each Si shares edges with 0 to 1 Mg and 0 to 2 Mn, and corners with 0 to 2 Mg, 3 to 6 Mn and 2 Si (Si–O–Si 128 to 146°).", "No other structure of this formula was found to lie lower.", "The magnetic order is undecided, since the lowest states are too close to rank with confidence.", "The gap depends on the order: in r²SCAN+U and on the same k-points, another state, with opposed spins and no net moment, has a gap that is 0.08 eV wider.", "Occupations of the d shells' natural orbitals, out of 1 for each spin, with U = 1.7 eV on Mn: Mn1, majority 1.00 × 2, 0.99 × 3 and minority 0.09, 0.07, 0.04, 0.03 × 2; Mn2, majority 1.00 × 3, 0.99 × 2 and minority 0.08 × 2, 0.03, 0.02 × 2; Mn3, majority 1.00 × 3, 0.99 × 2 and minority 0.08 × 2, 0.03, 0.02 × 2; Mn4, majority 1.00 × 3, 0.99 × 2 and minority 0.09, 0.08, 0.03, 0.02 × 2. Other sites are left out.", "The electrons with a U may settle in several states, and this is the lowest that a search found in this cell.", "The band gap is indirect, from the zone-boundary point k = (0.5, 0, −0.5) to the zone-boundary point k = (0, 0.5, 0). Both edges of the gap belong to the majority spin. The least direct gap within one spin lies at the zone-boundary point k = (0.5, −0.5, 0.5). Here k is in the reciprocal axes of the conventional cell."]}, "run_times": {"relaxation_and_ground_state": ["The learned potential PET-OMat, first guess at the structure, which DFT may not use (49 atoms): 22 s on 4 vCPUs (Intel Xeon).", "r²SCAN+U single point, 66 runs (spin-polarised): from 14 s (49 atoms, 12 k-points, light settings) to 6.0 min (98 atoms, 48 k-points) on 16 vCPUs, summing to 68 min.", "r²SCAN+U search for the lowest filling of the orbitals, 3 runs (49 atoms, 6 k-points, spin-polarised, light settings): 23 to 80 s each on 16 vCPUs (AMD EPYC), summing to 2.8 min.", "r²SCAN+U relaxation, 2 runs (49 atoms, spin-polarised): 74 s (18 k-points, 8 steps) and 6.3 min (84 k-points, 17 steps) on 16 vCPUs (AMD EPYC).", "r²SCAN+U single point with band energies, 2 runs (49 atoms, 96 k-points, spin-polarised): 2.5 min (bands at 51 k-points) and 3.8 min (bands at 144 k-points) on 16 vCPUs (AMD EPYC).", "Together these used 23 vCPU-hours."]}}